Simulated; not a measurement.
{"material": "amorphous BeSrO₂ on 4H-SiC", "family": "amorphous insulators on GaN and silicon carbide", "design": {"channel": "4H-SiC", "host": "Sr", "guest": "Be", "share": 0.5, "nitrogen": 0}, "what": "one cell of amorphous BeSrO₂", "formula": "Be30Sr30O60", "method": "Quenched from the melt with the learned potential PET-MAD, which also gave the vibrations, and relaxed with its cell in r²SCAN (our DFT code). The gap with vibrations is from one snapshot, so its difference from the gap at rest is noisy. A gap is at Γ. It passes over one filled level for every 20 anions, and up to as many empty ones that are spread over fewer than ten atoms. The optical permittivity is from r²SCAN in VASP.", "check_against_measurements": {"summary": "Barriers for holes were compared with 18 photoemission values from three groups, mostly of simple oxides on GaN. A change of insulator within one group's values was 0.63 eV off, against 1.03 eV for predicting no change, but among the metal oxides alone it was hardly better than predicting no change. Barriers for electrons failed the same check (1.6 eV off, no better than no change), and oxynitrides, the interface's own dipole and the other properties are unchecked.", "properties": {"barrier for holes": {"bar": "missed, with an error in a change of 0.63 eV, where 0.5 was allowed and predicting no change gives 1.03", "least_change_taken_as_resolved": "0.65 eV"}}, "failed": {"barrier for electrons": "an error in a change of 1.63 eV, against a bar of 0.50 and 1.60 for predicting no change"}}, "known_limit": "Against 12 measured cases on GaN and SiC, ten of this method's conduction edges were within about 0.8 eV, as often high as low. MgO's was about 3 eV too low, and that of an oxide of Al and Ti 1.5 eV too high. So a change in the barrier for electrons between insulators was no better than predicting none.", "caveats": ["By our own rule, a cell is partly crystallised if its cations' strongest Bragg peak is over half a perfect crystal's. Glassy ones have 0.15 to 0.4 of it, and some lie between.", "The hybrid's gaps of these glasses can miss those of real films by about 2 eV either way. Silica's is 9.9 eV against a measured 8.9 (Afanas'ev and Stesmans, 2000), and MgO's barriers on GaN are 2.3 eV for holes and 0.1 for electrons, against a measured 1.2 and 2.8 (Supardan and colleagues, 2019)."], "quench_ps": 13.8, "partly_crystallised": false, "density_g_cm3": 3.898, "optical_permittivity_zz": 3.033, "gap_ev": {"r2scan": 3.467, "hse06": 4.511, "dielectric_dependent_pbe0": 5.946, "dielectric_dependent_pbe0_with_vibrations": 5.725}, "cations": {"Be": {"anions_around": 3.4, "median_bond_angstrom": 1.575}, "Sr": {"anions_around": 6.567, "median_bond_angstrom": 2.551}}, "largest_force_left_ev_angstrom": 0.055, "structure_from_learned_potential": {"lattice_angstrom": [[11.933, 0.0, 0.0], [0.0, 11.933, 0.0], [0.0, 0.0, 11.933]], "sites_fractional": [["O", 0.2175, 0.6712, 0.6095], ["O", 0.2069, 0.2287, 0.0399], ["Sr", 0.6556, 0.9544, 0.6747], ["O", 0.0795, 0.4037, 0.7065], ["O", 0.4083, 0.5519, 0.5528], ["Be", 0.9329, 0.8019, 0.7459], ["Be", 0.2333, 0.7814, 0.0363], ["O", 0.5741, 0.1327, 0.5655], ["Sr", 0.5049, 0.0943, 0.3688], ["Sr", 0.4181, 0.7889, 0.5726], ["O", 0.6963, 0.65, 0.3715], ["O", 0.6384, 0.0193, 0.0104], ["Be", 0.3174, 0.0244, 0.7345], ["O", 0.8264, 0.8413, 0.083], ["Be", 0.8839, 0.2024, 0.0461], ["Sr", 0.315, 0.3749, 0.5072], ["Be", 0.5267, 0.4649, 0.0964], ["O", 0.9382, 0.5215, 0.0434], ["Sr", 0.8189, 0.9738, 0.9148], ["Be", 0.977, 0.7067, 0.3621], ["Be", 0.9491, 0.0871, 0.1986], ["Sr", 0.7159, 0.9834, 0.1906], ["Be", 0.6384, 0.8946, 0.4123], ["Be", 0.5632, 0.1088, 0.0624], ["Be", 0.9073, 0.8524, 0.1801], ["O", 0.7261, 0.2282, 0.4253], ["O", 0.1766, 0.4056, 0.9053], ["O", 0.3808, 0.126, 0.6824], ["Be", 0.4672, 0.5584, 0.4294], ["O", 0.8523, 0.3304, 0.0206], ["Sr", 0.6388, 0.2649, 0.8873], ["O", 0.0377, 0.8701, 0.7738], ["O", 0.2948, 0.4628, 0.72], ["Sr", 0.1239, 0.0268, 0.9822], ["O", 0.2819, 0.4289, 0.1121], ["Be", 0.7743, 0.1759, 0.6903], ["Sr", 0.4471, 0.7484, 0.1897], ["O", 0.2836, 0.9319, 0.6543], ["O", 0.5272, 0.3858, 0.1943], ["O", 0.5129, 0.8463, 0.7664], ["Be", 0.6897, 0.1192, 0.4975], ["Be", 0.4951, 0.1803, 0.6582], ["Sr", 0.2589, 0.6595, 0.3958], ["Be", 0.5939, 0.7312, 0.3851], ["O", 0.3578, 0.7951, 0.0026], ["Sr", 0.3391, 0.2344, 0.8573], ["O", 0.5621, 0.6489, 0.8765], ["O", 0.8072, 0.843, 0.7459], ["O", 0.472, 0.6833, 0.3896], ["O", 0.0749, 0.0328, 0.4736], ["Be", 0.7889, 0.4314, 0.7316], ["O", 0.2799, 0.6335, 0.1932], ["Sr", 0.9641, 0.2825, 0.8249], ["Be", 0.1893, 0.4216, 0.7758], ["Sr", 0.5047, 0.4941, 0.7475], ["O", 0.9559, 0.224, 0.447], ["O", 0.0548, 0.3475, 0.1329], ["O", 0.569, 0.4702, 0.4002], ["Sr", 0.135, 0.9425, 0.2792], ["O", 0.3852, 0.6654, 0.7517], ["Be", 0.4879, 0.7269, 0.8054], ["Be", 0.6845, 0.523, 0.3579], ["O", 0.7103, 0.5153, 0.6728], ["Sr", 0.7706, 0.6423, 0.1677], ["O", 0.1206, 0.4115, 0.4892], ["O", 0.162, 0.8641, 0.1017], ["O", 0.137, 0.2149, 0.584], ["O", 0.0739, 0.1193, 0.1822], ["O", 0.0549, 0.6043, 0.3608], ["O", 0.5213, 0.4391, 0.9636], ["Sr", 0.3461, 0.5777, 0.9706], ["O", 0.624, 0.817, 0.5121], ["O", 0.3663, 0.4829, 0.3303], ["O", 0.4341, 0.2743, 0.3721], ["Be", 0.1024, 0.3391, 0.5923], ["Be", 0.839, 0.2055, 0.483], ["Sr", 0.0356, 0.5723, 0.8655], ["O", 0.7865, 0.4624, 0.307], ["Be", 0.3152, 0.5884, 0.6572], ["O", 0.804, 0.1146, 0.5769], ["O", 0.2857, 0.0263, 0.858], ["O", 0.7925, 0.3051, 0.6965], ["O", 0.9257, 0.9673, 0.2454], ["Sr", 0.2695, 0.0677, 0.5147], ["Be", 0.8277, 0.4682, 0.9701], ["Be", 0.0518, 0.1575, 0.5029], ["O", 0.8476, 0.1563, 0.1603], ["Sr", 0.7078, 0.2937, 0.2319], ["Be", 0.5929, 0.5652, 0.9777], ["Be", 0.3117, 0.5096, 0.2118], ["Be", 0.1958, 0.3654, 0.0333], ["O", 0.8568, 0.4615, 0.8381], ["O", 0.7315, 0.1116, 0.7888], ["O", 0.7229, 0.5401, 0.9943], ["Sr", 0.7766, 0.6866, 0.5576], ["Be", 0.4773, 0.3984, 0.32], ["Sr", 0.9888, 0.3998, 0.3381], ["O", 0.564, 0.1304, 0.1888], ["Be", 0.1068, 0.2275, 0.1234], ["O", 0.5376, 0.5948, 0.0999], ["O", 0.9474, 0.1322, 0.9597], ["Sr", 0.4634, 0.9501, 0.9301], ["Sr", 0.0829, 0.6381, 0.1466], ["O", 0.6001, 0.845, 0.3013], ["Be", 0.9549, 0.398, 0.073], ["Sr", 0.6352, 0.3526, 0.5515], ["O", 0.2734, 0.8768, 0.4134], ["O", 0.945, 0.7496, 0.2452], ["Sr", 0.1121, 0.8537, 0.5793], ["Sr", 0.3873, 0.2521, 0.1537], ["O", 0.9488, 0.7683, 0.4732], ["O", 0.9392, 0.6734, 0.7182], ["Sr", 0.8889, 0.9643, 0.4479], ["Sr", 0.0471, 0.5775, 0.572], ["Sr", 0.7582, 0.6582, 0.831], ["O", 0.6877, 0.0113, 0.4167], ["O", 0.5194, 0.2915, 0.7192], ["Sr", 0.2339, 0.8056, 0.8089], ["O", 0.4795, 0.1689, 0.984], ["O", 0.1702, 0.6854, 0.9655]]}, "structure_after_r2scan": {"lattice_angstrom": [[12.147, -0.06, 0.017], [-0.06, 11.81, -0.555], [0.017, -0.555, 11.486]], "sites_fractional": [["O", 0.1973, 0.6562, 0.6296], ["O", 0.1885, 0.2155, 0.0721], ["Sr", 0.6213, 0.9684, 0.7393], ["O", 0.076, 0.4085, 0.7062], ["O", 0.3941, 0.5501, 0.5545], ["Be", 0.9214, 0.8158, 0.7652], ["Be", 0.2377, 0.7835, 0.0284], ["O", 0.6364, 0.1411, 0.5805], ["Sr", 0.5165, 0.0798, 0.3601], ["Sr", 0.4285, 0.7647, 0.5968], ["O", 0.691, 0.6628, 0.379], ["O", 0.6331, 0.9905, 0.9687], ["Be", 0.365, 0.9739, 0.7366], ["O", 0.8217, 0.8022, 0.0686], ["Be", 0.875, 0.2143, 0.0359], ["Sr", 0.3364, 0.3511, 0.5139], ["Be", 0.5162, 0.4603, 0.0874], ["O", 0.9165, 0.5298, 0.0432], ["Sr", 0.831, 0.0041, 0.91], ["Be", 0.9671, 0.7046, 0.371], ["Be", 0.9226, 0.0919, 0.1809], ["Sr", 0.7016, 0.9514, 0.1642], ["Be", 0.644, 0.8971, 0.4175], ["Be", 0.5761, 0.0945, 0.0309], ["Be", 0.9083, 0.8372, 0.1634], ["O", 0.7843, 0.2194, 0.4195], ["O", 0.19, 0.3661, 0.8995], ["O", 0.4458, 0.0726, 0.6734], ["Be", 0.4584, 0.5566, 0.4278], ["O", 0.8282, 0.3377, 0.0415], ["Sr", 0.6464, 0.3014, 0.9127], ["O", 0.0166, 0.9038, 0.7937], ["O", 0.2921, 0.4549, 0.727], ["Sr", 0.1209, 0.0421, 0.9403], ["O", 0.2999, 0.4073, 0.1016], ["Be", 0.751, 0.1701, 0.6687], ["Sr", 0.4297, 0.738, 0.2019], ["O", 0.2866, 0.9042, 0.6342], ["O", 0.5392, 0.3765, 0.1759], ["O", 0.4462, 0.8706, 0.796], ["Be", 0.7359, 0.1098, 0.4837], ["Be", 0.5253, 0.1703, 0.6437], ["Sr", 0.2307, 0.5871, 0.4187], ["Be", 0.5826, 0.7364, 0.3934], ["O", 0.3629, 0.765, 0.9864], ["Sr", 0.3654, 0.2314, 0.8285], ["O", 0.5557, 0.6699, 0.8896], ["O", 0.7959, 0.8497, 0.7578], ["O", 0.4623, 0.6836, 0.398], ["O", 0.0904, 0.0343, 0.4738], ["Be", 0.7878, 0.4308, 0.715], ["O", 0.2697, 0.6118, 0.2106], ["Sr", 0.952, 0.2604, 0.7767], ["Be", 0.1878, 0.4014, 0.7718], ["Sr", 0.5118, 0.5057, 0.7366], ["O", 0.9923, 0.2537, 0.5274], ["O", 0.0382, 0.3766, 0.1387], ["O", 0.5687, 0.4868, 0.4037], ["Sr", 0.1521, 0.0228, 0.2461], ["O", 0.3721, 0.6578, 0.7695], ["Be", 0.4456, 0.7394, 0.8623], ["Be", 0.6826, 0.5332, 0.37], ["O", 0.7125, 0.5193, 0.6681], ["Sr", 0.7638, 0.6279, 0.1778], ["O", 0.1406, 0.4151, 0.4803], ["O", 0.2096, 0.9076, 0.0681], ["O", 0.182, 0.2245, 0.5897], ["O", 0.0185, 0.1743, 0.2166], ["O", 0.0315, 0.5931, 0.3679], ["O", 0.503, 0.4452, 0.9447], ["Sr", 0.3233, 0.5504, 0.9557], ["O", 0.6135, 0.8346, 0.5248], ["O", 0.3769, 0.4604, 0.325], ["O", 0.4991, 0.2777, 0.3708], ["Be", 0.1029, 0.3379, 0.5774], ["Be", 0.8643, 0.2272, 0.533], ["Sr", 0.0235, 0.5608, 0.8677], ["O", 0.7784, 0.4584, 0.324], ["Be", 0.3026, 0.5773, 0.6709], ["O", 0.8375, 0.1023, 0.5785], ["O", 0.29, 0.0342, 0.8383], ["O", 0.8002, 0.3067, 0.6467], ["O", 0.9336, 0.9661, 0.2034], ["Sr", 0.2906, 0.0632, 0.5263], ["Be", 0.8154, 0.47, 0.9644], ["Be", 0.0823, 0.1597, 0.5248], ["O", 0.8198, 0.1308, 0.1165], ["Sr", 0.7031, 0.2764, 0.232], ["Be", 0.577, 0.5733, 0.9778], ["Be", 0.3198, 0.4921, 0.2093], ["Be", 0.2118, 0.3367, 0.0277], ["O", 0.8494, 0.4398, 0.8331], ["O", 0.743, 0.1471, 0.7972], ["O", 0.7035, 0.5294, 0.9844], ["Sr", 0.7674, 0.7081, 0.5782], ["Be", 0.5004, 0.3976, 0.3138], ["Sr", 0.9726, 0.371, 0.3486], ["O", 0.5625, 0.1001, 0.1656], ["Be", 0.0772, 0.2496, 0.1323], ["O", 0.5289, 0.5909, 0.1092], ["O", 0.9631, 0.1658, 0.9532], ["Sr", 0.4046, 0.9664, 0.9861], ["Sr", 0.0776, 0.6086, 0.1598], ["O", 0.5846, 0.843, 0.3058], ["Be", 0.9332, 0.41, 0.0809], ["Sr", 0.6454, 0.3476, 0.5208], ["O", 0.3261, 0.0741, 0.3225], ["O", 0.9426, 0.7538, 0.2526], ["Sr", 0.0909, 0.8723, 0.5989], ["Sr", 0.3916, 0.2321, 0.1707], ["O", 0.943, 0.7721, 0.4906], ["O", 0.9384, 0.6861, 0.7471], ["Sr", 0.9051, 0.9582, 0.4173], ["Sr", 0.0227, 0.571, 0.5826], ["Sr", 0.7552, 0.694, 0.8801], ["O", 0.7119, 0.0017, 0.3961], ["O", 0.4967, 0.2953, 0.6747], ["Sr", 0.2216, 0.7917, 0.8028], ["O", 0.4968, 0.171, 0.9686], ["O", 0.1589, 0.6851, 0.9782]]}, "run_times": ["r²SCAN and HSE06 on the channel's crystal in our DFT code (8 atoms): 8 s on 16 vCPUs (Intel Xeon).", "melt, quench and vibrations of the glass with PET-MAD, 6 runs (120 atoms): 1,583 to 2,752 s each on 4 vCPUs (AMD EPYC, Intel Xeon).", "r²SCAN relaxation of the glass in our DFT code, 6 runs (120 atoms): 134 to 917 s each on 16 vCPUs (Intel Xeon).", "levels of the glass in our DFT code, once with HSE06 and twice with dielectric-dependent PBE0, 6 runs (120 atoms): 312 to 503 s each on 16 vCPUs (Intel Xeon).", "melt and quench of the insulator on the channel with PET-MAD, 10 runs (292 atoms): 798 to 3,548 s each on 16 vCPUs (AMD EPYC, Intel Xeon).", "r²SCAN relaxation of the stack in our DFT code, 10 runs (388 atoms): 260 to 775 s each on 16 vCPUs (Intel Xeon)."]}